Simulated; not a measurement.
{"step": "BH2F* → BHF* + H*", "face": "Mo(111)", "about": "Part of a network of reactions for the thermal atomic layer deposition of Mo on itself. The slab was cut from the crystal at rev-vdW-DF2's lattice (a = 3.149 Å), and is 9.7 Å thick, with its lowest 50% of atoms held. In rev-vdW-DF2 its surface energy is 8% above that of the lowest face that was tried, (110). In rev-vdW-DF2's tests of this slab with Cl, CO and an adatom, a finer k-mesh than the energies' moved an energy of adsorption by up to 0.03 eV (1.5%), a wider cell (where the site was the same) by 0.010 eV (0.6%), and more held layers by 0.06 eV (3.7%), where the percentages are of those energies' mean size.", "method": "Plane-wave PAW DFT in our DFT code. rev-vdW-DF2 made the structures and vibrations, from starts that learned potentials proposed, and r²SCAN+rVV10, optB88-vdW and RPBE are single points on those structures. optB88-vdW is close kin to rev-vdW-DF2, so their agreement shows little, and RPBE has no dispersion, so it binds large fragments too weakly. A star marks what is adsorbed. Each fragment is alone in its cell on a clean face, where a film that grows is crowded and rough. Energies are electronic, with no zero-point energy unless they say so. The slab is Mo84, with its lowest 42 atoms held, in a cell of 1.20 nm² by 25 Å, with a dipole correction. Its k-mesh is 2×2 shifted for structures and 3×3 shifted for energies, which are extrapolated from a Gaussian smearing of 0.2 eV. Each energy had a search for lower electronic states. rev-vdW-DF2's also tested for a magnet, and the other methods have spin only where it found one. Wavenumbers are with the slab held still, so by the reduced mass the stretch of a bond to one of its atoms is too low, by up to about half where that atom is much the lighter. Reactants and products are each at their lowest found, and apart, from runs that aren't among those timed here. Free molecules and solids were relaxed in rev-vdW-DF2 too, in cells and meshes of their own, and each method has one cutoff for them and the slab. Atoms count as bonded within 1.22 times the sum of their covalent radii plus 0.1 Å, and hollows of different stacking aren't told apart.", "search": "The learned potential PET-MAD began 18 scans and 40 guesses with the bonds half made, and refined the lowest, which it also tried at 24 other places. Another learned potential climbed from 32 copies of the lowest tops. DFT tried 4 of the lowest paths, and a lower one may exist. Moves between sites and conformers are taken to be faster than the step. One calculator jumped between all these structures, which is the likely cause of any warning on its trajectory's energy.", "known_errors": ["Against 15 barriers of small molecules on Ru, Rh, Ir and NiAl, derived from measurements (three are those of functionals that match molecular beams, one of them RPBE), the mean absolute error was 0.41 eV (46% of the mean size) in rev-vdW-DF2, 0.50 (55%) in r²SCAN+rVV10, 0.35 (39%) in optB88-vdW and 0.16 (18%) in RPBE. On average rev-vdW-DF2 put the 7 from the gas 0.56 eV (77%) too low, the 5 splittings on the surface 0.29 eV (31%) too low and the 3 recombinations 0.28 eV (22%) too high. In rev-vdW-DF2, 29 differences between them of over 0.2 eV (0.87 on average) were 58% off, and 86% had the right sign. So rev-vdW-DF2 missed our pass mark (0.2 eV and 25%, with differences under 50% off and 85% right in sign). RPBE met it. Trends between faces are barely tested. No measured case had a halogen, a precursor or a large ligand, or was on Mo or a silicide.", "A random 162 steps were searched again on PET-MAD alone, about three times as hard and from another seed. In rev-vdW-DF2 its top was over 0.1 eV lower (about 14% of a typical barrier) in 24, and that much higher in 11. Only 10 of the lower ones were converged saddles that lead to the products, and those were at most 0.5 eV lower.", "As a test of the program alone, VASP made r²SCAN+rVV10 single points on the same structures for 1099 steps of smaller fragments without spin. Its barriers differed from our DFT code's by a mean 0.004 eV (0.6% of their mean size), and by at most 0.03."], "outcome": "The top is a saddle that was converged on DFT's forces, with a negative curvature along its mode. DFT relaxations from its two sides gave the structures before and after it. Those could stop at 0.05 eV/Å, so either may be a shelf and no true minimum.", "top_above_the_reactants_eV": {"rev-vdW-DF2": 0.24, "r²SCAN+rVV10": 0.21, "optB88-vdW": 0.26, "RPBE": 0.21, "range": "0.05 eV, 22% of their mean size (0.05 eV without RPBE)"}, "top_above_the_free_molecule_eV": {"rev-vdW-DF2": -1.72, "r²SCAN+rVV10": -2.03, "optB88-vdW": -1.55, "RPBE": -1.1, "range": "0.93 eV, 58% of their mean size (0.48 eV without RPBE)", "signs": "agree"}, "reaction_energy_eV": {"rev-vdW-DF2": -0.14, "r²SCAN+rVV10": -0.21, "optB88-vdW": -0.12, "RPBE": -0.21, "range": "0.09 eV, 53% of their mean size (0.09 eV without RPBE)", "signs": "agree"}, "rates": {"about": "By transition-state theory, at kT/h over the highest in free energy of the top and the two sides, with no tunnelling, diffusion or count of equivalent paths. Where two fragments meet, a constant is per site, and is to be multiplied by both coverages. The adsorbate's atoms vibrate harmonically on a rigid slab, with imaginary modes and those under 50 cm⁻¹ raised to that, which understates the entropy of what is loosely bound.", "°C": [200, 300, 400], "forward": {"rev-vdW-DF2_zero_point_change_to_the_top_eV": -0.08, "rev-vdW-DF2_prefactor_over_the_top_at_300_°C_per_s": "1.6e+13", "log10_rate_constant_per_s": {"rev-vdW-DF2": [11.5, 11.8, 12.1], "r²SCAN+rVV10": [11.7, 12.0, 12.2], "optB88-vdW": [11.2, 11.6, 11.9], "RPBE": [11.8, 12.1, 12.3], "range": [0.6, 0.5, 0.4], "range_without_RPBE": [0.5, 0.4, 0.3]}}, "backward": {"rev-vdW-DF2_zero_point_change_to_the_top_eV": 0.0, "rev-vdW-DF2_prefactor_over_the_top_at_300_°C_per_s": "4.3e+12", "log10_rate_constant_per_s": {"rev-vdW-DF2": [8.6, 9.3, 9.8], "r²SCAN+rVV10": [8.1, 8.9, 9.4], "optB88-vdW": [8.5, 9.2, 9.7], "RPBE": [8.2, 9.0, 9.5], "range": [0.5, 0.4, 0.4], "range_without_RPBE": [0.5, 0.4, 0.4]}}, "from_the_gas": {"about": "Of an ideal gas that is trapped at every collision, and then either leaves or takes this step, on 15 sites a nm².", "collisions_per_site_and_s_at_10_Pa": [14000.0, 13000.0, 12000.0], "log10_chance_per_collision": {"rev-vdW-DF2": [0.0, 0.0, 0.0], "r²SCAN+rVV10": [0.0, 0.0, 0.0], "optB88-vdW": [0.0, 0.0, 0.0], "RPBE": [0.0, 0.0, 0.0], "range": [0.0, 0.0, 0.0], "range_without_RPBE": [0.0, 0.0, 0.0]}}}, "in_rev-vdW-DF2": {"apart": {"BH2F*": "B to 3 Mo; H to 1 Mo (×2); F to 1 Mo", "BHF*": "B to 4 Mo; H to 1 Mo; F to 1 Mo", "H*": "H to 2 Mo"}, "along_the_path": {"before": {"eV_against_the_top_on_the_structures_mesh": -0.24, "parting_B1–H2_Å": 1.31, "bonded": "B to 3 Mo; H to 1 Mo (×2); F to 1 Mo"}, "top": {"eV_against_the_top_on_the_structures_mesh": 0.0, "parting_B1–H2_Å": 1.66, "bonded": "B to 4 Mo; H to 2 Mo; H to 1 Mo"}, "after": {"eV_against_the_top_on_the_structures_mesh": -0.33, "parting_B1–H2_Å": 3.2, "bonded": "B to 4 Mo; H to 2 Mo; H to 1 Mo; F to 1 Mo"}}, "at_the_top": {"bonds_to_the_slab_Å": {"B1–Mo(s)": [2.33, 2.34, 2.67, 2.76], "H2–Mo(s)": [1.95, 2.0], "H3–Mo(s)": [1.86]}, "own_bonds_Å": {"B1–H3": 1.32, "B1–F4": 1.43}, "bader_charge_e": -0.97, "bader_charges_e": {"B1": 0.83, "H2": -0.41, "H3": -0.53, "F4": -0.87}, "work_function_eV": {"clean": 4.27, "with_it": 4.38}, "d_band_centre_of_the_bonded_atoms_when_clean_eV": -0.17, "largest_move_of_a_slab_atom_Å": 0.1, "wavenumbers_cm-1": "385i 85 152 230 342 456 670 860 994 1230 1541 1693", "structure_Å": "B1 0.00 0.00 0.79; H2 1.57 0.44 1.07; H3 -0.40 1.02 1.52; F4 -0.21 -1.07 1.72; Mo(s) -0.04 -0.43 -1.50; Mo(s) 1.69 1.51 -0.62; Mo(s) -0.94 2.01 0.04; Mo(s) 2.48 -0.92 0.01"}}, "notes": ["No barrier was sought between the gas and its adsorbed state."], "run_times": ["a search for a fragment's poses with the learned potential PET-MAD (88 atoms): 367 s on 16 vCPUs (Intel Xeon).", "a search for a step's saddles with the learned potential PET-MAD (88 atoms): 459 s on 16 vCPUs (AMD EPYC).", "rev-vdW-DF2 search for a saddle and its ends in our DFT code, with the learned potential PET-MAD choosing the steps, 2 runs (88 atoms): 554 to 936 s each on 16 vCPUs (AMD EPYC).", "rev-vdW-DF2 relaxation of a slab in our DFT code (84 atoms): 71 s on 16 vCPUs (Intel Xeon).", "rev-vdW-DF2 single point on a slab in our DFT code, with a search for lower electronic states, 3 runs (84 to 88 atoms): 55 to 929 s each on 16 vCPUs (AMD EPYC, Intel Xeon).", "r²SCAN+rVV10 single point on a slab in our DFT code, with a search for lower electronic states, 2 runs (84 to 88 atoms): 183 to 385 s each on 16 vCPUs (AMD EPYC, Intel Xeon).", "optB88-vdW single point on a slab in our DFT code, with a search for lower electronic states, 2 runs (84 to 88 atoms): 81 to 339 s each on 16 vCPUs (Intel Xeon).", "RPBE single point on a slab in our DFT code, with a search for lower electronic states, 2 runs (84 to 88 atoms): 168 to 227 s each on 16 vCPUs (Intel Xeon).", "searches for saddles and their ends with a learned potential, and not DFT (88 atoms): 22 s on one shared H100.", "rev-vdW-DF2 force constants of an adsorbate by finite differences in our DFT code (88 atoms): 1,421 s on 16 vCPUs (Intel Xeon)."]}